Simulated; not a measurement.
{"formula": "Li3Cu4CrO8", "space_group": "C2/m", "property": "Bader charges", "method": {"name": "r²SCAN+U (U = 3 eV on Cu and 1 eV on Cr), with Bader's analysis of the density", "program": "our DFT code", "known_error": "In our tests on over 100 crystals, our DFT code's and VASP's mean charges of an element differed by 0.01 e in the median, and by about 0.3 e at most, in perchlorates, where our DFT code's match a calculation with all the electrons."}, "notes": ["Sites are numbered by element in the order of the structure's list, and are given only where an element's atoms differ by 0.05 e or more.", "A Bader charge is not an oxidation state: in a salt it's usually smaller, and in an alloy it also counts how the atoms share the space.", "Our own script averages the atoms' charges, and gives any maximum of the density on a bond between two like atoms of a non-metal or metalloid to those atoms.", "Electrons between the atoms, as in an electride, count as an atom's unless the density has a maximum there.", "The remaining notes are on the crystal's structure and ground state.", "r²SCAN+U can choose the wrong magnetic order, or give one to a crystal that really has none."], "caution": "The crystal's structure or ground state is in some doubt; see the notes after the results.", "structure": {"cell": {"a": 10.636, "b": 5.666, "c": 5.583, "beta": 119.7}, "sites": [["Li", "2a", 0, 0, 0], ["Li", "4f", 0.25, 0.25, 0.5], ["Cu", "2b", 0, 0.5, 0], ["Cu", "2c", 0, 0, 0.5], ["Cu", "4e", 0.25, 0.25, 0], ["Cr", "2d", 0, 0.5, 0.5], ["O", "4i", 0.2095, 0, 0.739], ["O", "4i", 0.2906, 0, 0.2643], ["O", "8j", 0.0227, 0.2681, 0.2675]], "relaxed_in": "r²SCAN+U (U = 3 eV on Cu and 1 eV on Cr)", "starting_structure": "a calculated one from the Alexandria database"}, "values": {"mean_charges_e": {"Li": 0.91, "Cu": 1.2, "Cr": 2.01, "O": -1.19}, "charges_of_unlike_sites_e": {"Cu1": 1.15, "Cu2": 1.26, "Cu3": 1.19, "O1": -1.15, "O2": -1.18, "O3": -1.22}, "mean_basin_volumes_Å3": {"Li": 3.0, "Cu": 8.8, "Cr": 6.8, "O": 11.9}}, "ground_state": {"method": "r²SCAN+U", "program": "our DFT code", "energy_above_hull_meV_per_atom": 92, "magnetic_order": "ferrimagnetic", "kind_of_order_is_decided_in_this_method": false}, "notes_on_the_results": {"notes": ["The remaining notes are on the crystal's structure and ground state.", "The magnetic order is undecided, since the lowest states are too close to rank with confidence.", "The crystal comes out as a metal with its U, which suits insulators: a U favours moments, and an order of charges or orbitals that would open a gap can be missed."]}, "run_times": {"this_property": ["Our DFT code, r²SCAN+U single point with Bader charges (16 atoms, 700 k-points, spin-polarised): 3.6 min on 16 vCPUs (Intel Xeon)."]}}